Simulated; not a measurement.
{"subject": "Diffusion of one Co adatom on Rh(100)", "series": ["Adatoms on Rh(100), in which the adatom changes", "Co adatoms on metals' fcc (100) faces, in which the substrate's metal changes"], "substrate": "The cell has Rh₈₀ and one adatom, in 10.71 × 10.71 Å at 90°, and is 23.1 Å high. It was cut from the fcc crystal (a = 3.788 Å in r²SCAN+rVV10), with close-packed rows along x, and its lowest 32 atoms are held. The clean slab was relaxed in each semilocal method, also from one random shake, which found nothing lower by over 0.02 eV. No other reconstruction was tried, whatever the real face does.", "method": {"r²SCAN+rVV10": "Plane-wave PAW in the DFT code, with a cutoff of 510 eV (the middle of a smooth one), 3 × 3 k-points centred on Γ, Gaussian smearing of 0.15 eV extrapolated to zero, and a dipole correction. Spin is collinear, with a free moment. Each site and saddle is converged to 0.03 eV/Å on DFT's own forces, and each saddle's DFT curvature along its path is negative or nearly zero, unless a doubt says otherwise. Forces had an SCF tolerance of 1e-6 eV an atom, which is looser than the default. Each energy had the default, and the program's search for lower electronic states.", "PBEsol": "Converged in the same way at its own lattice constant (-0.2%), with a cutoff of 420 eV. Its points began at r²SCAN+rVV10's, and it had no search of its own for other sites or paths.", "RPBE": "Converged in the same way at its own lattice constant (+1.7%), with a cutoff of 420 eV. Its points began at r²SCAN+rVV10's, and it had no search of its own for other sites or paths.", "search": "The learned potential PET-OMat-S v1.0.0, corrected to this case's 16 r²SCAN+rVV10 points, proposed the structures. From 5 unlike places it found 1 site and traced 1 path between sites, and 2 exchanges with one surface atom, of which DFT followed the lowest if it came within about 0.6 eV of the hops. Every energy here is DFT's, but which sites a saddle joins, and the stability of each point in other directions, rest on that corrected potential.", "left_out": "The energies have no zero-point or thermal part, and no spin–orbit coupling. The cell is neutral, and the surface has no defects but those named."}, "known_errors": ["Against 87 measured barriers on flat faces, mostly of metals, r²SCAN+rVV10's median error is 26% (0.08 eV), more often too high than too low, which misses our mark of 20%. Between cases that share an adatom or a substrate and differ by over 0.1 eV, it has the right order in 169 of 186 pairs, with a mean error of 47% of the mean difference. The measurements have errors too, and those of different laboratories sometimes differ severalfold. On the 67 that all three have, the median errors are 25% in r²SCAN+rVV10, 26% in PBEsol and 19% in RPBE.", "Against 26 measured adsorption energies of metal atoms, nearly all on metals, r²SCAN+rVV10's median error is 26% (0.53 eV; always guessing the measured median gives 15%), and it binds too strongly in 21. That misses our mark of 10%.", "A harder search from other starts, begun on another potential, was made for 24 random cases of this sort. It changed none of 31 barriers by over 0.03 eV, and 2 more had a value in only one of the searches. Rearranged structures are only met by chance, and it met one over 0.1 eV below the usual search's lowest in 1 of those cases. In one its lowest site was 1.6 eV (20%) higher.", "In 15 random cases on flat metals, two more layers with a finer k-mesh and more vacuum changed barriers by a mean of 0.01 eV (2% of their mean size) and at most 0.03 eV, and adsorption energies by a mean of 0.04 eV (1% or less of their mean size) and at most 0.14 eV. In 1 case the larger cell gave no barrier. In one more the two cells' lowest sites were unlike structures, 2.8 eV apart.", "In 11 random cases on flat metals, a wider cell changed barriers by a mean of 0.01 eV (3% of their mean size) and at most 0.07 eV, and adsorption energies by a mean of 0.04 eV (1% of their mean size) and at most 0.11 eV. In one more the two cells' lowest sites were unlike structures, 1.1 eV apart."], "meanings": "An adsorption energy is from the clean slab and the free atom, and is negative where the atom binds. A barrier for hopping is the highest saddle on the lowest route that was found from the adatom's lowest site to a copy of it, less that site's energy. A structure counts as rearranged, and not as a site, if an atom of the slab has left its place, or if the adatom lies over 2 Å below where it would touch the slab from above (by covalent radii). In an exchange the adatom takes a surface atom's place, and that atom becomes the adatom. Its barrier also counts from the lowest site.", "doubts": ["Some of these results are doubtful; see the notes after them."], "energies_eV": {"barrier for hopping, in the easiest direction": {"r²SCAN+rVV10": 0.812, "PBEsol": 0.891, "RPBE": 0.759}, "barrier for exchange with a surface atom": {"r²SCAN+rVV10": 1.292, "PBEsol": 1.232, "RPBE": 1.074}, "adsorption energy": {"r²SCAN+rVV10": -4.488, "PBEsol": -5.037, "RPBE": -3.758}}, "agreement_between_methods": ["The barrier for hopping spans 0.132 eV among these 3 methods, or 16% of their mean size.", "The adsorption energy spans 1.279 eV among these 3 methods, or 29% of their mean size.", "Of the easiest hop and exchange, the easiest hop is lower in r²SCAN+rVV10, PBEsol and RPBE.", "They agree on the sign of each energy that more than one of them gives."], "rates_per_second": {"about": "At 25, 100, 250 and 400 °C, for crossing one copy of that saddle from the site that its barrier counts from, by transition-state theory with no tunnelling or recrossing. Every method takes r²SCAN+rVV10's prefactors, which treat the adatom alone, on a held slab, as a quantum harmonic oscillator. The prefactors haven't been checked against measurements, and an error of 0.1 eV in a barrier changes a rate 49-fold at 25 °C and 5.6-fold at 400 °C.", "hopping, in the easiest direction": {"prefactor": "3.9e12, 3.9e12, 3.8e12, 3.8e12 (from vibrations of 4.2, 4.2 and 5.5 THz at the site, and 4.3 and 5.9 THz across the saddle)", "r²SCAN+rVV10": "7.3e-2, 4.2e1, 5.8e4, 3.2e6", "PBEsol": "3.4e-3, 3.6e0, 1.0e4, 8.2e5", "RPBE": "5.7e-1, 2.2e2, 1.9e5, 8.0e6", "fastest_over_slowest": "1.7e2, 61, 19, 9.7"}, "exchange with a surface atom": {"prefactor": "3.9e12, 3.9e12, 3.8e12, 3.8e12 (assumed to be that for hopping in the easiest direction, so these rates may be tenfold off or more)", "r²SCAN+rVV10": "5.6e-10, 1.4e-5, 1.4e0, 8.1e2", "PBEsol": "5.8e-9, 8.8e-5, 5.2e0, 2.3e3", "RPBE": "2.7e-6, 1.2e-2, 1.7e2, 3.5e4", "fastest_over_slowest": "4.8e3, 8.8e2, 1.3e2, 43"}}, "routes_in_r²SCAN+rVV10": {"barrier for hopping, in the easiest direction": "Routes of this height span the whole plane. On the corrected potential one of them has 1 move, of 2.7 Å, and advances by (0.0, 2.7) Å.", "barrier for exchange with a surface atom": "On the corrected potential the Rh atom that is pushed out ends 3.6 Å from where the adatom was."}, "sites_and_saddles_in_r²SCAN+rVV10": {"lowest site": {"place": "a fourfold hollow", "nearest_neighbours_A": "4 Rh at 2.45", "height_over_the_clean_slab's_outermost_atom_A": 1.55, "most_displaced_atom_of_the_slab": "Rh, by 0.05 Å", "adatom's_Bader_charge_e": 0.37, "adatom's_Hirshfeld_moment_muB": 2.41, "cell's_moment_muB": 3.79, "change_in_the_work_function_eV": -0.27, "atoms_around_the_adatom_A": "Co 0.00 0.00 0.00; Rh 1.36 -1.36 -1.51; Rh 1.36 1.36 -1.51; Rh -1.36 -1.36 -1.51; Rh -1.36 1.36 -1.51; Rh 0.00 0.00 -3.34"}, "saddle of the hop": {"energy_over_the_lowest_site_eV": 0.812, "place": "a bridge", "nearest_neighbours_A": "2 Rh at 2.33", "height_over_the_clean_slab's_outermost_atom_A": 1.86, "most_displaced_atom_of_the_slab": "Rh, by 0.07 Å", "adatom's_Bader_charge_e": 0.36, "adatom's_Hirshfeld_moment_muB": 2.35, "cell's_moment_muB": 2.86, "change_in_the_work_function_eV": -0.46, "adatom's_rough_share_of_the_motion_along_the_path": 0.98, "atoms_around_the_adatom_A": "Co 0.00 0.00 0.00; Rh -1.41 0.00 -1.86; Rh 1.41 0.00 -1.86; Rh -1.35 -2.67 -1.84; Rh 1.35 -2.67 -1.84; Rh -1.35 2.67 -1.84; Rh 1.35 2.67 -1.84; Rh 0.00 -1.34 -3.66; Rh 0.00 1.34 -3.66"}, "saddle of the exchange": {"energy_over_the_lowest_site_eV": 1.292, "nearest_neighbours_A": "1 Rh at 2.27, 2 Rh at 2.33, 1 Rh at 2.70", "height_over_the_clean_slab's_outermost_atom_A": 1.02, "most_displaced_atom_of_the_slab": "Rh, by 1.50 Å, with its neighbours 1 Co at 2.27, 2 Rh at 2.43 Å", "adatom's_Bader_charge_e": 0.38, "adatom's_Hirshfeld_moment_muB": 2.21, "cell's_moment_muB": 4.55, "change_in_the_work_function_eV": -0.07, "adatom's_rough_share_of_the_motion_along_the_path": 0.28, "atoms_around_the_adatom_A": "Co 0.00 0.00 0.00; Rh -1.60 -1.60 0.09; Rh -0.95 1.87 -1.00; Rh 1.87 -0.95 -1.00; Rh 1.77 1.78 -0.98; Rh 0.43 0.43 -2.78; Rh -2.22 0.45 -2.81; Rh 0.45 -2.22 -2.81; Rh -3.63 -0.85 -1.01; Rh -0.85 -3.63 -1.02; Rh 1.81 -3.58 -1.03; Rh -3.58 1.81 -1.03; Rh -2.20 -2.20 -2.78"}, "end of the exchange": {"nearest_neighbours_A": "1 Rh at 2.39, 1 Rh at 2.58, 2 Rh at 2.61, 2 Rh at 2.63, 1 Rh at 2.65, 2 Rh at 2.74", "height_over_the_clean_slab's_outermost_atom_A": 0.0, "most_displaced_atom_of_the_slab": "Rh, by 2.34 Å, with its neighbours 1 Co at 2.39, 2 Rh at 2.49, 1 Rh at 2.62 Å", "place": "in the place of the atom that it pushed out", "adatom's_Bader_charge_e": 0.45, "adatom's_Hirshfeld_moment_muB": 2.26, "cell's_moment_muB": 4.53, "change_in_the_work_function_eV": -0.31, "atoms_around_the_adatom_A": "Co 0.00 0.00 0.00; Rh -1.25 -1.25 1.60; Rh 1.29 1.29 -1.82; Rh 1.29 -1.37 -1.80; Rh -1.37 1.29 -1.80; Rh 2.63 -0.03 0.00; Rh -0.03 2.63 0.00; Rh -1.37 -1.37 -1.80; Rh -0.02 -2.74 0.03; Rh -2.74 -0.02 0.03; Rh -0.04 -0.04 -3.72; Rh 2.64 2.64 -0.01; Rh 2.64 -2.73 -0.01; Rh -2.73 2.64 -0.01; Rh -2.73 -2.73 0.04"}}, "clean_surface": {"work_function_eV": {"r²SCAN+rVV10": 5.21, "PBEsol": 5.24, "RPBE": 4.9}, "top_layer's_d_band_centre_from_the_Fermi_level_eV": {"r²SCAN+rVV10": {"Rh": -1.83}}}, "free_atom": {"moment_muB": {"r²SCAN+rVV10": 3.0, "PBEsol": 3.0, "RPBE": 3.0}}, "notes_on_the_results": {"doubts": ["For the clean slab, the program warned in r²SCAN+rVV10 that it couldn't rule out a lower magnetic state.", "For the lowest site, saddle of the exchange and end of the exchange, the program warned in r²SCAN+rVV10 that it couldn't confirm the electronic state as the lowest."]}, "run_times": ["r²SCAN+rVV10 relaxation of a bulk metal in the DFT code (1 atoms): 9 s on 8 vCPUs (AMD EPYC).", "r²SCAN+rVV10 relaxation of a clean slab (80 atoms): 1,579 s on 16 vCPUs (AMD EPYC).", "search for sites and paths on the learned potential PET-OMat-S v1.0.0 (81 atoms): 107 s on 8 vCPUs (AMD EPYC).", "r²SCAN+rVV10 single points that steer the search in the DFT code, 3 runs (81 atoms): 248 to 1,229 s each on 16 vCPUs (AMD EPYC, Intel Xeon, Intel Xeon 6975P-C).", "search for sites and paths on the learned potential PET-OMat-S v1.0.0, corrected to the DFT points so far, 2 runs (81 atoms): 129 to 441 s each on 8 vCPUs (AMD EPYC).", "r²SCAN+rVV10 points that settle a minimum, and its search for lower states, in the DFT code, 2 runs (81 atoms): 4,394 to 7,109 s each on 16 vCPUs (AMD EPYC, Intel Xeon).", "r²SCAN+rVV10 points that settle a saddle, and its search for lower states, in the DFT code, 2 runs (81 atoms): 4,800 to 6,227 s each on 16 vCPUs (AMD EPYC, Intel Xeon).", "r²SCAN+rVV10 single point of a clean slab, with the search for lower states, in the DFT code (80 atoms): 3,052 s on 16 vCPUs (Intel Xeon).", "r²SCAN+rVV10 states of a free atom in the DFT code (1 atoms): 152 s on 8 vCPUs (AMD EPYC).", "r²SCAN+rVV10 single points for the adatom's vibrations in the DFT code, 2 runs (81 atoms): 1,295 to 1,453 s each on 16 vCPUs (AMD EPYC).", "PBEsol relaxation of a bulk metal in the DFT code (1 atoms): 8 s on 8 vCPUs (AMD EPYC).", "PBEsol relaxation of a clean slab, 2 runs (80 atoms): 23 to 301 s each on 16 vCPUs (AMD EPYC).", "PBEsol single point of a clean slab, with the search for lower states, in the DFT code (80 atoms): 259 s on 16 vCPUs (AMD EPYC).", "PBEsol states of a free atom in the DFT code (1 atoms): 26 s on 8 vCPUs (AMD EPYC).", "PBEsol points that settle a minimum, and its search for lower states, in the DFT code (81 atoms): 440 s on 16 vCPUs (AMD EPYC).", "PBEsol points that settle a saddle, and its search for lower states, in the DFT code, 2 runs (81 atoms): 880 to 958 s each on 16 vCPUs (AMD EPYC, Intel Xeon).", "RPBE relaxation of a bulk metal in the DFT code (1 atoms): 8 s on 8 vCPUs (AMD EPYC).", "RPBE relaxation of a clean slab, 2 runs (80 atoms): 21 to 274 s each on 16 vCPUs (AMD EPYC).", "RPBE single point of a clean slab, with the search for lower states, in the DFT code (80 atoms): 300 s on 16 vCPUs (AMD EPYC).", "RPBE states of a free atom in the DFT code (1 atoms): 30 s on 8 vCPUs (AMD EPYC).", "RPBE points that settle a minimum, and its search for lower states, in the DFT code (81 atoms): 578 s on 16 vCPUs (AMD EPYC).", "RPBE points that settle a saddle, and its search for lower states, in the DFT code, 2 runs (81 atoms): 782 to 1,403 s each on 16 vCPUs (Intel Xeon)."]}